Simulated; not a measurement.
{"formula": "TlSb4F13", "space_group": "I-4", "property": "Mössbauer parameters", "of": {"nucleus": "121Sb"}, "method": {"name": "r²SCAN", "program": "dft", "known_error": "In our tests its isomer shifts missed 16 measured ones by 0.5 mm/s on average, and its quadrupole couplings missed 83 measured ones of various elements, three of them Sb's, by 10% in the median."}, "notes": ["The parameters are for atoms at rest. Velocities are for the γ ray of 37.13 keV. The coupling is eQVzz, for the ground level's tabulated quadrupole moment Q of −543 mb (Stone, IAEA, INDC(NDS)-0833, 2021).", "The isomer shift is against InSb, from the density at the nucleus by a straight line that is fitted to the measured shifts of 16 sites. In our tests that line put InSb itself at +0.47 mm/s, and not at zero. How well it ranks similar crystals hasn't been tested.", "Spin–orbit coupling is left out, which can move the gradients at and beside Tl and Sb. In our tests it moved some heavy elements' by next to nothing, and Bi's in Bi₂Se₃ by over half.", "The remaining notes are on the crystal's structure and ground state.", "Without spin–orbit coupling, the gap in r²SCAN of a halide of Tl or Pb is typically about 10% too narrow."], "values": {"sites": {"Sb": {"isomer_shift_mm_per_s": -6.76, "quadrupole_coupling_mm_per_s": 16.22, "Vzz_1e21_V_per_m2": -37.0, "asymmetry": 0.12, "Vzz_axis": "at right angles to c"}}}, "structure": {"cell": {"a": 9.559, "c": 6.564}, "sites": [["Tl", "2a", 0, 0, 0], ["Sb", "8g", 0.0218, 0.3003, 0.4958], ["F", "2c", 0, 0.5, 0.25], ["F", "8g", 0.0736, 0.8489, 0.6542], ["F", "8g", 0.0813, 0.3676, 0.904], ["F", "8g", 0.0993, 0.7653, 0.2774]], "relaxed_in": "r²SCAN", "starting_structure": "a measured one from the Crystallography Open Database"}, "ground_state": {"method": "r²SCAN", "program": "dft", "energy_above_hull_meV_per_atom": 0, "magnetic_order": "none"}, "notes_on_the_results": {"notes": ["By Löwdin's projections, Sb's valence shell holds 1.79 s and 1.48 p electrons, of which the p orbital along the axis of Vzz holds 0.65 electrons, and the two across it 0.41 each on average. These counts move charge from anions to cations, so they compare only between sites with like neighbours, and to about 0.03 electron. In our tests such counts followed large changes of a gradient, but not always those of about 10%. In a few test crystals an s electron was worth about −19 mm/s of shift, and a p electron +1."]}, "run_times": {"this_property": ["r²SCAN single point with electric field gradients (18 atoms, 160 k-points): 25 s on 4 vCPUs (AMD EPYC).", "r²SCAN single point (18 atoms, 160 k-points): 42 s on 4 vCPUs (AMD EPYC).", "Together these used 4.5 vCPU-minutes."]}}